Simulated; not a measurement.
{"formula": "Fe5Pd2Pt5", "space_group": "C2/m", "property": "plasma frequency and Fermi velocity", "method": {"name": "r²SCAN", "program": "The DFT code and BoltzTraP2 26.3.1", "known_error": "In our tests on 28 metals, its plasma frequencies missed the measured ones by 13% in the median and were mostly too high, most of all in the magnets Fe and FeSn, at 1.7 and 2.6 times the measured."}, "notes": ["BoltzTraP2 interpolated the bands from 925 irreducible k-points. The sums over the Fermi surface are at 300 K, without spin–orbit coupling. The plasma frequency is Drude's, unscreened. All electrons are taken to have one mean free path λ, which isn't calculated. Correlations that make electrons heavier are left out.", "These are the figures of the magnetic order that is given, and can change much with that order.", "The remaining notes are on the crystal's structure and ground state.", "r²SCAN puts the magnetic metals Cr, Fe and Co too low in energy beside many of their compounds, so one that has been made can seem unstable, most of all where that element is among its competing phases.", "r²SCAN can give a metal moments that are too large, or that the real one lacks, and can choose the wrong order."], "caution": "The crystal's structure or ground state is in some doubt; see the notes after the results.", "structure": {"cell": {"a": 13.655, "b": 2.772, "c": 10.663, "beta": 122.55}, "sites": [["Fe", "2a", 0, 0, 0], ["Fe", "4i", 0.1607, 0, 0.4827], ["Fe", "4i", 0.2842, 0, 0.2795], ["Pd", "4i", 0.0711, 0, 0.7607], ["Pt", "2d", 0, 0.5, 0.5], ["Pt", "4i", 0.3245, 0, 0.9668], ["Pt", "4i", 0.3846, 0, 0.7481]], "relaxed_in": "r²SCAN", "starting_structure": "a calculated one from the Alexandria database"}, "values": {"plasma_frequency_eV": 5.05, "rms_fermi_velocity_1e5_m_per_s": 5.07, "resistivity_times_mean_free_path_1e-16_ohm_m2": 12.5, "lowest_plasma_frequency_eV": 4.21, "highest_plasma_frequency_eV": 6.27, "resistivity_times_mean_free_path_along_best_axis_1e-16_ohm_m2": 7.58, "resistivity_times_mean_free_path_along_worst_axis_1e-16_ohm_m2": 19.7, "spin_polarisation_of_current_percent": 64}, "ground_state": {"method": "r²SCAN", "program": "dft", "energy_above_hull_meV_per_atom": 66, "magnetic_order": "ferromagnetic"}, "notes_on_the_results": {"notes": ["The plasma frequency is 6.27 eV along b, 4.42 at 17° from c and 4.21 at 17° from the normal to the bc plane, with a root mean square of 5.05.", "The resistivity times λ is 7.58 × 10⁻¹⁶ Ω m² along b, 17.3 at 10° from [10−1] and 19.7 at 7° from [101], with a harmonic mean of 12.5.", "The mean plasma frequency is 4.57 eV for the majority spin and 2.15 eV for the minority spin, which add in squares. In these sums the two spins have 0.14 and 0.40 states per eV and atom, with root-mean-square velocities of 8.97 and 2.52 × 10⁵ m/s. With one relaxation time, the current's spin polarisation is 64%, in favour of the majority spin.", "The remaining notes are on the crystal's structure and ground state.", "The crystal's relaxation moved far from the starting structure."]}, "run_times": {"this_property": ["r²SCAN single point with band energies, 10 runs (12 atoms, 576 k-points, spin-polarised): from 30 s to 2.0 min (both of those: bands at 160 k-points) on 16 vCPUs, summing to 13 min.", "BoltzTraP2, band interpolation and Boltzmann transport, 3 runs (12 atoms, 24 bands): from 22 s (925 irreducible k-points) to 29 s (138 irreducible k-points) on 4 vCPUs (AMD EPYC), summing to 75 s.", "Together these used 3.5 vCPU-hours."]}}